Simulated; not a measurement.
{"material": "amorphous As₂₃Se₄₁Te₃₆", "family": "selector and phase-change alloys", "design": {"base": "Se", "second": "As", "second_percent": 23, "third": "Te", "third_percent": 36, "fourth": null, "fourth_percent": 0}, "nominal_atomic_percent": {"As": 23.0, "Se": 41.0, "Te": 36.0}, "method": "One cell of this glass, which learned potentials quenched from the melt and DFT then relaxed. One cell's values scatter about the glass's. The melts were cooled under a load, which was chosen to bring six trial glasses near their measured densities. So fast a quench leaves more disorder than a real glass has, and the composition may really crystallise or unmix. VASP then calculated the cells in r²SCAN+rVV10 at one k-point, without spin. A cell counts as relaxed if no force is over 0.15 eV/Å. A learned potential proposes how the ions follow a strain or a field, and directions in which it slides are pinned. That can leave one cell's modulus a fifth too high. The moduli are Voigt's averages, an upper bound. Neighbours are counted within 0.4 Å of the sum of their covalent radii but not across four-membered rings, and their means are over the atoms. The mean bond length averages each kind of bond's median. The formation energy is from the elements' crystals and molecules, whose runs had their own cutoff and k-meshes, with no correction. The electrons' responses are plain r²SCAN's. The spectrum is of independent electrons on a finer mesh, with the empty bands raised by HSE06's shift. Tauc's line is fitted where α is 100,000 to 400,000 per cm. The index is at 1550 nm, from that spectrum alone. The index leaves out the defects' absorption, below the Tauc gap or under 0.25 eV in r²SCAN. A nearly gapless cell's index can be a fifth from the others'.", "check_against_measurements": {"summary": "Against measurements on chalcogenide films and glasses, this method's mean error, and its root-mean-square error in a change, were: density 3% low and 4% (32 cases, and 1 with no value); Young's modulus 14% low and 20% (32 cases); index 7% high and 11% (18 cases); dielectric constant κ 4% high and 24% (8 cases, and 2 with no value); Tauc gap 22% low and 29% (27 cases). Over amorphous materials of all sorts, they were 1% high and 2% for 50 bond lengths, and 1% high and 13% for 53 coordination numbers. Between like materials the Tauc gap did no better than predicting no change. There were too few cases to judge dielectric constant κ. No formation energy or thermal conductivity was compared.", "properties": {"density": {"bar": "met", "least_change_taken_as_resolved": "10%"}, "Young's modulus": {"bar": "missed, with an error in a change of 20%, against a bar of 13% and 44% for predicting no change", "least_change_taken_as_resolved": "22%"}, "refractive index": {"bar": "missed, with an error in a change of 11%, against a bar of 3.5% and 22% for predicting no change", "least_change_taken_as_resolved": "13%"}, "mean bond length": {"bar": "missed, with an error in a change of 2.7% among films, against a bar of 2% and 22% for predicting no change", "least_change_taken_as_resolved": "4%"}, "mean coordination number": {"bar": "missed, with an error in a change of 13% (15% among films), against a bar of 10% and 69% for predicting no change", "least_change_taken_as_resolved": "17%"}}, "failed": {"Tauc gap, between like materials": "an error in a change of 29%, against a bar of 9% and 24% for predicting no change"}}, "atoms_in_the_cell": {"As": 24, "Se": 42, "Te": 37}, "density_g_per_cm3": 5.002, "youngs_modulus_gpa": 16.303, "mean_coordination": 2.33, "mean_bond_length_angstrom": 2.555, "formation_energy_ev_per_atom": 0.049, "bulk_modulus_gpa": 14.386, "shear_modulus_gpa": 6.217, "failures": [], "structure_from_the_learned_potential": {"cubic_cell_side_angstrom": 14.818, "positions_angstrom": {"As": [[10.437, 4.239, 13.502], [8.433, 1.132, 8.525], [14.14, 14.002, 8.143], [9.914, 4.252, 10.036], [12.35, 8.026, 1.39], [1.235, 1.388, 1.978], [10.486, 10.885, 11.21], [2.606, 7.505, 5.233], [8.823, 1.239, 1.266], [13.14, 12.327, 5.171], [3.29, 12.75, 9.678], [13.872, 10.519, 3.582], [11.542, 7.874, 12.662], [7.805, 11.273, 13.672], [3.746, 1.878, 8.259], [14.641, 10.429, 14.811], [6.753, 2.821, 9.026], [11.003, 4.328, 2.147], [5.059, 8.763, 0.167], [0.445, 4.958, 10.657], [4.525, 14.628, 4.145], [8.027, 9.31, 9.075], [4.679, 9.472, 10.345], [2.295, 12.231, 13.227]], "Se": [[9.094, 4.703, 0.694], [2.025, 5.39, 8.873], [3.088, 13.225, 7.26], [14.057, 8.056, 6.109], [9.13, 13.715, 1.209], [13.821, 11.981, 1.683], [13.635, 13.075, 10.339], [5.652, 0.872, 2.279], [13.831, 4.4, 4.494], [3.05, 8.797, 3.226], [5.562, 2.797, 6.901], [6.733, 7.171, 14.267], [8.149, 4.682, 8.451], [0.686, 6.795, 12.248], [11.787, 14.315, 7.89], [0.044, 12.747, 13.411], [14.268, 1.181, 3.601], [9.729, 11.067, 8.92], [9.493, 1.796, 10.546], [14.816, 0.882, 14.697], [6.757, 14.234, 9.139], [2.796, 5.352, 4.224], [14.395, 11.546, 7.088], [5.494, 10.714, 13.564], [11.711, 9.58, 14.408], [2.242, 14.634, 10.525], [13.325, 5.845, 9.602], [10.167, 7.204, 9.697], [12.282, 5.871, 13.723], [14.713, 8.349, 1.44], [8.222, 8.691, 6.734], [8.476, 1.571, 13.694], [1.954, 2.093, 6.663], [2.055, 13.931, 2.056], [2.628, 9.004, 9.176], [2.291, 10.568, 0.148], [6.022, 10.697, 8.699], [8.615, 9.593, 12.179], [9.776, 13.159, 11.544], [5.946, 9.847, 2.176], [8.874, 5.27, 12.033], [3.558, 3.845, 9.733]], "Te": [[8.924, 7.582, 1.161], [6.46, 14.106, 11.661], [12.962, 3.644, 8.124], [10.389, 7.344, 7.222], [11.35, 14.0, 13.364], [6.552, 14.816, 5.875], [4.624, 1.297, 12.057], [4.556, 6.528, 12.595], [2.266, 11.105, 3.935], [10.558, 14.487, 3.795], [6.523, 6.901, 3.765], [5.067, 7.171, 6.155], [11.423, 1.245, 6.083], [7.052, 4.187, 3.698], [3.974, 11.084, 6.211], [3.38, 5.062, 0.792], [14.499, 3.348, 14.099], [3.416, 2.159, 4.423], [1.323, 10.982, 10.145], [13.809, 8.469, 11.338], [9.682, 4.102, 4.455], [11.396, 9.581, 3.347], [3.221, 14.531, 14.627], [9.772, 12.329, 5.342], [0.303, 14.067, 5.037], [5.766, 13.706, 0.667], [12.273, 9.554, 7.329], [8.348, 10.354, 1.436], [5.713, 7.084, 10.135], [7.056, 12.188, 4.974], [0.057, 1.927, 9.09], [2.284, 3.99, 13.322], [11.431, 1.854, 1.342], [6.317, 2.911, 13.76], [12.686, 6.677, 4.411], [13.067, 0.464, 11.514], [0.892, 4.868, 2.561]]}}, "structure_relaxed_by_dft": {"cubic_cell_side_angstrom": 14.836, "positions_angstrom": {"As": [[10.764, 4.34, 13.499], [8.533, 0.97, 8.587], [14.168, 14.023, 8.138], [9.925, 4.183, 10.005], [12.37, 8.035, 1.325], [1.205, 1.301, 1.989], [10.495, 10.952, 11.463], [2.564, 7.353, 5.053], [8.747, 1.362, 1.349], [13.024, 12.432, 5.129], [3.299, 12.721, 9.849], [13.853, 10.677, 3.518], [11.647, 7.89, 12.6], [7.538, 11.146, 13.587], [3.77, 1.882, 8.21], [14.763, 10.409, 0.022], [6.801, 2.655, 8.996], [11.276, 4.246, 2.161], [4.967, 8.518, 0.271], [0.569, 5.205, 10.334], [4.509, 14.724, 4.011], [8.036, 9.324, 9.354], [4.409, 9.263, 10.447], [2.497, 12.111, 13.358]], "Se": [[9.475, 4.864, 0.683], [2.219, 5.471, 8.548], [3.351, 13.113, 7.377], [14.017, 8.494, 6.088], [8.793, 13.836, 1.298], [13.725, 12.045, 1.539], [13.353, 12.917, 10.183], [5.526, 1.008, 2.113], [14.147, 4.761, 4.89], [2.972, 8.923, 3.259], [5.621, 2.75, 6.827], [6.663, 6.981, 14.323], [8.082, 4.647, 8.55], [0.82, 7.201, 11.757], [11.809, 14.461, 7.851], [0.194, 12.383, 13.09], [14.376, 1.371, 3.774], [9.671, 11.146, 9.2], [9.385, 1.829, 10.672], [14.655, 0.635, 0.05], [6.842, 14.143, 9.286], [2.995, 5.381, 3.797], [14.346, 11.62, 7.037], [5.299, 10.357, 13.541], [11.936, 9.608, 14.335], [2.211, 14.595, 10.618], [13.336, 5.913, 9.337], [10.14, 7.155, 9.515], [12.639, 5.968, 13.585], [14.725, 8.296, 1.538], [8.025, 9.081, 6.914], [8.494, 1.738, 13.784], [2.026, 2.054, 6.55], [2.051, 13.857, 2.161], [2.682, 9.187, 8.658], [2.366, 10.635, 0.417], [6.02, 10.794, 9.433], [8.703, 9.453, 12.369], [9.732, 13.11, 12.18], [5.816, 9.827, 2.172], [9.144, 5.348, 12.063], [3.611, 3.907, 9.591]], "Te": [[8.976, 7.738, 1.119], [6.459, 14.18, 11.786], [13.29, 3.64, 7.935], [10.175, 7.578, 7.064], [11.756, 13.768, 13.584], [6.478, 0.109, 5.822], [4.596, 1.336, 12.156], [4.537, 6.216, 12.702], [2.393, 10.953, 4.642], [10.342, 14.591, 4.016], [6.577, 6.912, 3.777], [4.995, 7.241, 6.086], [11.329, 1.422, 6.113], [7.228, 4.215, 3.658], [4.467, 10.964, 6.612], [3.078, 4.742, 0.499], [14.243, 2.984, 14.009], [3.418, 2.237, 4.365], [1.296, 10.9, 9.954], [13.675, 8.552, 10.952], [9.86, 4.283, 4.411], [11.428, 9.643, 3.265], [3.164, 14.44, 14.695], [9.552, 12.372, 5.516], [0.207, 14.138, 5.066], [5.955, 13.809, 0.641], [12.127, 9.771, 7.362], [8.178, 10.409, 1.348], [5.748, 7.036, 10.272], [6.872, 12.3, 4.8], [0.14, 1.862, 9.234], [1.934, 3.672, 13.061], [11.381, 1.697, 1.422], [6.4, 3.149, 13.563], [12.714, 6.84, 4.61], [13.03, 0.269, 11.502], [0.806, 4.806, 2.568]]}}, "run_times": ["melt and quench on a learned NEP in LAMMPS, and an anneal on PET-MAD-S 1.6, 6 runs (97 to 103 atoms): 1,157 to 1,268 s each on 4 vCPUs (AMD EPYC).", "r²SCAN+rVV10 relaxation in VASP, 6 runs (97 to 103 atoms): 978 to 2,328 s each on 16 vCPUs (AMD EPYC, Intel Xeon).", "r²SCAN response to a field in VASP, 2 runs (97 to 103 atoms): 3,105 to 10,601 s each on 16 vCPUs (AMD EPYC).", "r²SCAN+rVV10 force constants in VASP (97 atoms): 567 s on 16 vCPUs (AMD EPYC).", "r²SCAN+rVV10 elastic constants in VASP, 6 runs (97 to 103 atoms): 816 to 2,480 s each on 16 vCPUs (AMD EPYC, Intel Xeon).", "HSE06 levels in VASP, 4 runs (97 to 103 atoms): 149 to 332 s each on 16 vCPUs (AMD EPYC).", "r²SCAN optical spectrum in VASP, 4 runs (97 to 103 atoms): 555 to 910 s each on 16 vCPUs (AMD EPYC).", "r²SCAN response to a field in VASP, with no result, 2 runs: 107 to 174 s each on 16 vCPUs (AMD EPYC)."]}